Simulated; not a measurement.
{"material": "A free film of antipolar orthorhombic (Pbca) ZrO2 with (100) faces, 6 layers of cations thick, at its crystal's own lattice, with 1 × (HCl taken up) on each face of the cell", "series": ["A free film of antipolar orthorhombic (Pbca) ZrO2 with (100) faces, 6 layers of cations thick, at its crystal's own lattice, with both faces ended alike. What changes is the ending.", "A free film of ZrO2 with faces that come from the fluorite cube's {100}, 6 layers of cations thick, at its crystal's own lattice, with 1 × (HCl taken up) on each face of the cell. What changes is the phase and its face.", "A free film of a compound in the phase antipolar orthorhombic (Pbca) with (100) faces, 6 layers of cations thick, at its crystal's own lattice, with 1 × (HCl taken up) on each face of the cell. What changes is the compound.", "A free film of antipolar orthorhombic (Pbca) ZrO2 with (100) faces, 6 layers of cations thick, at its crystal's own lattice, with n × (HCl taken up) on each face of the cell. What changes is the number n."], "method": "Plane-wave PAW DFT in VASP 6.6.1, with static nuclei and a 600 eV cutoff, on a neutral periodic film of Zr12O24Cl2H2 with 14 Å of vacuum and a dipole correction. It was cut from the crystal's r²SCAN+rVV10 structure (indexed on a cell of 10.068, 5.263 and 5.085 Å at 90.0°, 90.0° and 90.0°), with a face of 5.085 × 5.263 Å at 90.0°. Energies are on a 2×2 k-mesh that is shifted off Γ. Levels are on a 2×2 one with Γ, which can miss a band's edge, and so are HSE06's energies, as differences from r²SCAN+rVV10's. One-shot HSE06 is HSE06's energy and levels on r²SCAN+rVV10's orbitals, without self-consistency. There is no vibrational energy, substrate or electrode. The learned potential PET-MAD, with an electrostatic term of ours, relaxed 423 arrangements of a face on 1 cut of the crystal, with the inside held, and then 48 whole films. It also relaxed 2 starts made from the forms that like films take at another thickness or strain, in a smaller cell or in a like compound. With steps from PET-MAD, r²SCAN+rVV10 relaxed 3 structures, and this is the lowest that keeps the phase. The others ended +0.00 and +0.06 eV from it. No larger cell was searched, and no other phase unless this film or a like one fell into it. Every atom was free, with no symmetry. The other functionals' values are single points on that structure and on its crystal's. By our own marks, a film keeps its phase if at most a twentieth of its middle layers' bonds break, as few are new, and as vectors they lie within 0.35 Å of the crystal's on average. A bond that moves by over 1.2 Å counts as broken.", "known_errors": ["We have no measured energy for this sort of ending.", "The crystals' ionisation energies in HSE06, one-shot or self-consistent, against 9 from photoemission on oxides and GaN: 7% off on average (our mark is 10%), and 3 are too large in size; the changes between them are 71% off (mark 50%), and 24 of 27 go the right way. This missed our marks.", "A search with twice the effort, from another seed, found a lower form, by over 0.02 J/m², in 3 of 34 films with an ending or moved ions that keep their phase. The largest gain was 0.09 J/m², or 8% of their mean surface energy.", "The records give the forms so found, but a film with no such start may have missed as much.", "With hydrogen on the faces, the levels depend on which of several nearly tied arrangements is lowest. In 33 of our first 94 watered films with several forms, those within 0.1 eV of each other differed by over 0.5 eV in the vacuum's step, and by up to 1.9 eV, or 30% of an ionisation energy.", "In PBEsol, Quantum ESPRESSO's energies for each area differ from VASP's by 1.1% on average, in 82 of our bare films.", "On average over the 319 of our bare ZrO2 films that had both, one-shot HSE06 differs from self-consistent HSE06 by 0.2% in the energy for each area, +0.05 eV (+0.6%) in the ionisation energy and +0.12 eV (+2.4%) in the gap."], "doubts": ["Some of these results are doubtful; see the notes after them."], "thickness_at_the_crystal's_density_nm": 1.51, "r²SCAN+rVV10_phase": "Of the 40 bonds that its middle has as cut, it has broken 0, and it has made 0 new. As vectors they lie 0.02 Å from the crystal's. The coordination there is 6.8. So it keeps its phase.", "energies": {"about": "The film's energy over that of its crystal and the gases, for the area of its two faces, so it's their mean. The cell takes up 2 HCl, as free molecules at 0 K.", "surface_energy_J_per_m2": {"r²SCAN+rVV10": 0.812, "r²SCAN": 0.693, "PBEsol": 0.594, "LDA": 0.575, "one-shot HSE06": 0.652, "HSE06": 0.646, "spread_as_percent_of_the_main_value": 29}, "the_compound's_usual_phase": "monoclinic (P2₁/c)", "the_film's_energy_over_that_phase's_crystal_and_the_gases_meV_per_cation": {"r²SCAN+rVV10": 247.0, "r²SCAN": 232.6, "PBEsol": 206.4, "LDA": 186.6, "one-shot HSE06": 235.9, "HSE06": 235.1}, "its_own_crystal's_part_of_that_meV_per_cation": {"r²SCAN+rVV10": 21.0, "r²SCAN": 39.8, "PBEsol": 41.0, "LDA": 26.4, "one-shot HSE06": 54.5, "HSE06": 55.1}, "coverage": "3.74 × (HCl taken up) per nm²", "energy_of_the_change_from_the_bare_film_eV": {"for": "each (HCl taken up)", "r²SCAN+rVV10": -2.182, "r²SCAN": -1.98, "PBEsol": -1.89, "LDA": -2.295, "one-shot HSE06": -1.843, "HSE06": -1.846, "methods_agree_on_the_sign": "yes"}}, "r²SCAN+rVV10_stress": {"about": "The film's stress beyond its crystal's, as the mean of its two faces. It's positive where a face would shrink, and x is along the cell's first axis.", "surface_stress_N_per_m": {"xx": -1.83, "yy": -0.71, "xy": -1.6}}, "levels_eV": {"the_top's_vacuum_over_the_bottom's": {"r²SCAN+rVV10": 0.0, "r²SCAN": 0.0, "PBEsol": 0.0, "LDA": 0.0, "HSE06": 0.0}, "about_the_edges": "Against the vacuum beside each face. The film's own edges are its last filled and first empty levels, wherever in the film they lie. The crystal's edges are those of the bulk, placed by the mean potential at the middle layers' cations, so they leave out surface states and confinement.", "the_film's_own_edges": {"r²SCAN+rVV10": {"top": {"ionisation_energy": 7.8, "electron_affinity": 4.03}, "bottom": {"ionisation_energy": 7.8, "electron_affinity": 4.02}, "gap": 3.78}, "one-shot HSE06": {"top": {"ionisation_energy": 8.5, "electron_affinity": 3.57}, "bottom": {"ionisation_energy": 8.49, "electron_affinity": 3.56}, "gap": 4.93}, "HSE06": {"top": {"ionisation_energy": 8.47, "electron_affinity": 3.67}, "bottom": {"ionisation_energy": 8.46, "electron_affinity": 3.66}, "gap": 4.8}}, "the_crystal's_edges": {"r²SCAN+rVV10": {"top": {"ionisation_energy": 8.4, "electron_affinity": 4.05}, "bottom": {"ionisation_energy": 8.4, "electron_affinity": 4.05}, "gap": 4.35}, "one-shot HSE06": {"top": {"ionisation_energy": 9.16, "electron_affinity": 3.58}, "bottom": {"ionisation_energy": 9.15, "electron_affinity": 3.58}, "gap": 5.57}, "HSE06": {"top": {"ionisation_energy": 9.17, "electron_affinity": 3.69}, "bottom": {"ionisation_energy": 9.17, "electron_affinity": 3.69}, "gap": 5.48}}, "change_in_the_crystal's_ionisation_energy_from_the_bare_film_as_the_faces'_mean": {"r²SCAN+rVV10": 0.63, "one-shot HSE06": 0.63, "HSE06": 0.64, "methods_agree_on_the_sign": "yes"}}, "r²SCAN+rVV10_structure": {"about": "Coordinations are Hoppe's effective ones, with their weighted bond lengths. An anion's charge is Bader's, with its hydrogens'. A face's anions are those down to 1.2 Å under its outer layer of cations.", "space_group_within_0.05_A": "P-1", "its_cut_leaves_two_like_faces": true, "the_crystal": {"coordination": 6.8, "bond_A": 2.151, "bader_charge_e": 2.68, "anions": ["8 O on 3 cations at 2.12 Å, -1.33 e", "8 O on 4 cations at 2.19 Å, -1.35 e"]}, "layers_of_cations_from_the_top": {"coordination": [6.3, 6.8, 6.8, 6.9, 6.8, 6.3], "bond_A": [2.167, 2.15, 2.151, 2.151, 2.15, 2.167], "bader_charge_e": [2.63, 2.68, 2.68, 2.68, 2.68, 2.63]}, "spacings_between_them_A": [2.333, 2.712, 2.326, 2.713, 2.332], "their_changes_from_the_crystal's_percent": [0.3, 0.1, 0.0, 0.1, 0.3], "each_face's_anions_and_any_foreign_ones_inside": {"top": ["1 Cl on 2 cations at 2.75 Å, -0.69 e", "1 O on 2 cations at 1.94 Å, -1.17 e", "2 O on 4 cations at 2.20 Å, -1.37 e", "1 OH on 2 cations at 2.13 Å, -0.68 e"], "bottom": ["1 Cl on 2 cations at 2.75 Å, -0.69 e", "1 O on 2 cations at 1.94 Å, -1.17 e", "2 O on 4 cations at 2.20 Å, -1.37 e", "1 OH on 2 cations at 2.13 Å, -0.68 e"]}, "cell_A": [[5.085, 0.0, 0.0], [0.0, 5.263, 0.0], [0.0, 0.0, 30.2]], "fractional_positions": {"Cl": "0.9493 0.7003 0.7688; 0.0405 0.3024 0.2312", "H": "0.6806 0.4159 0.7625; 0.3115 0.5855 0.2376", "O": "0.5680 0.3146 0.7429; 0.0757 0.1761 0.7371; 0.5008 0.7602 0.6776; 0.0016 0.7324 0.6720; 0.4919 0.2442 0.6607; 0.9891 0.2514 0.6572; 0.3704 0.6271 0.5971; 0.8677 0.8752 0.5964; 0.3685 0.1272 0.5704; 0.8672 0.3776 0.5697; 0.4996 0.7393 0.5077; 0.9991 0.7618 0.5074; 0.9954 0.2396 0.4926; 0.4948 0.2622 0.4924; 0.1270 0.6238 0.4304; 0.6257 0.8742 0.4297; 0.1263 0.1261 0.4037; 0.6235 0.3745 0.4030; 0.0041 0.7499 0.3429; 0.5011 0.7577 0.3394; 0.9916 0.2692 0.3281; 0.4923 0.2415 0.3224; 0.9161 0.8270 0.2632; 0.4240 0.6865 0.2572", "Zr": "0.7701 0.0380 0.7060; 0.2360 0.4535 0.7052; 0.2495 0.9627 0.6289; 0.7395 0.5360 0.6278; 0.7441 0.0349 0.5387; 0.2434 0.4659 0.5384; 0.7508 0.5355 0.4617; 0.2502 0.9665 0.4614; 0.2540 0.4655 0.3723; 0.7439 0.0390 0.3712; 0.7569 0.5480 0.2948; 0.2227 0.9637 0.2942"}}, "notes_on_the_results": {"doubts": ["The bare film that its change counts from is only metastable, 0.33 J/m² over one that has left the phase, in r²SCAN+rVV10."]}, "run_times": ["a crystal's r²SCAN+rVV10 relaxation in VASP, with steps from PET-MAD, 2 runs (12 to 24 atoms): 274 to 554 s each on 16 vCPUs (AMD EPYC).", "a search of the faces with the learned potential PET-MAD, 5 runs (36 to 40 atoms): 148 to 404 s each on 16 vCPUs (AMD EPYC, Intel Xeon).", "a film's r²SCAN+rVV10 relaxation in VASP, with steps from PET-MAD, 7 runs (36 to 40 atoms): 351 to 1,278 s each on 16 vCPUs (AMD EPYC, Intel Xeon).", "relaxations with the learned potential PET-MAD, 8 runs (36 to 40 atoms): 24 to 71 s each on 8 vCPUs (AMD EPYC, Intel Xeon).", "a film's single points in VASP, in r²SCAN+rVV10, r²SCAN, PBEsol and the LDA, with Bader's charges by critic2, 2 runs (36 to 40 atoms): 702 to 800 s each on 16 vCPUs (AMD EPYC, Intel Xeon).", "a film's one-shot HSE06 single point in VASP, after one in r²SCAN+rVV10, 2 runs (36 to 40 atoms): 424 to 485 s each on 16 vCPUs (AMD EPYC).", "a film's HSE06 single point in VASP, after one in r²SCAN+rVV10, 2 runs (36 to 40 atoms): 2,006 to 2,321 s each on 32 vCPUs (AMD EPYC, Intel Xeon).", "a crystal's single points in VASP, in r²SCAN+rVV10, r²SCAN, PBEsol and the LDA, with Bader's charges by critic2 (24 atoms): 333 s on 8 vCPUs (AMD EPYC).", "a crystal's one-shot HSE06 single point in VASP, after one in r²SCAN+rVV10, 2 runs (24 atoms): 216 to 330 s each on 16 vCPUs (AMD EPYC).", "a crystal's HSE06 single point in VASP, after one in r²SCAN+rVV10, 3 runs (12 to 24 atoms): 1,148 to 4,087 s each on 32 vCPUs (AMD EPYC).", "a crystal's single points in VASP, in r²SCAN+rVV10, r²SCAN, PBEsol and the LDA, with Bader's charges by critic2, 2 runs (12 to 24 atoms): 179 to 523 s each on 16 vCPUs (AMD EPYC).", "a crystal's one-shot HSE06 single point in VASP, after one in r²SCAN+rVV10 (12 atoms): 197 s on 8 vCPUs (AMD EPYC).", "a molecule's r²SCAN+rVV10 relaxation in VASP, and its single points in the other functionals (2 atoms): 239 s on 16 vCPUs (AMD EPYC)."]}